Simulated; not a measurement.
{"property": "adsorption energy", "adsorbate": "WCl6", "adsorbate_name": "tungsten hexachloride", "adsorbate_formula": "Cl6W", "surface": "Ir(111), with a quarter layer of O in fcc hollows (2×2)", "series": ["Adsorption of compounds of W on Ir(111), with a quarter layer of O in fcc hollows (2×2), changing the ligands"], "definition": "The energy of the slab with one adsorbate, less those of the relaxed clean slab and the free adsorbate, so that a negative one means binding. It has no zero-point, thermal or spin–orbit term.", "method": "Plane-wave PAW DFT, with a dipole correction and Gaussian smearing of 0.2 eV, extrapolated to none. r²SCAN+rVV10 relaxed the slabs at a cutoff of 570 eV with a shifted 2×2 mesh, and their energies are single points with a shifted 3×3 mesh. rev-vdW-DF2 and vdW-DF2 each relaxed the lowest structure and its references again, with no search of its own (so a looser form may be lower in it) and with the slab scaled to its own lattice, at 510 eV (570 for vdW-DF2). The free adsorbate is in a box, at Γ with 0.01 eV of smearing. The DFT code's cutoffs are the middle of a smooth edge, and its single points have its search for lower electronic states. Its runs with the adsorbate are spin-polarised, with a free moment.", "slab": "The slab was cut from the bulk crystal, with 4 atomic layers. The lowest 2 are held at the bulk's places. Its cell has 64 Ir and 4 O, and one adsorbate on one side, which is 0.98 per nm².", "search": "The learned potential PET-MAD with D3 and another learned potential proposed poses from 240 starts and 48 further moves. DFT took a few steps in 12 trials, and went on to relax 4. The search was for the whole molecule, and didn't look for its reactions, whose products may lie much lower. Starts were put in contact, so a barrier may lie between the gas and a structure here.", "known_errors": "This sort of face wasn't checked against measurements. On others r²SCAN+rVV10 mostly bound small adsorbates too strongly, with mean errors of 23% for atoms, radicals and CO on bare metals, 31% for other molecules there and 41% on bare conducting compounds. Against the RPA on its own structures, on Cu, Ru, Mo and TiN, r²SCAN+rVV10 bound molecules more strongly by 0.42 eV on average (44%, in 38 cases), and atoms and radicals by 0.45 eV (12%, in 17). rev-vdW-DF2 did so by 21% and 13%. In 70 random cases, two searches that were at least as thorough as this one differed by over 0.05 eV in five (by up to 1.2 eV, or about 50%), and in a sixth only one of them found a minimum with the molecule whole. So a lower structure is missed in a few per cent or more. In 25 cases, 1.3 to 2 times the area moved the energy by 0.02 eV on average (1%), and 0.19 at most. On ten metallic faces two more held layers moved CO's and O's energies by 0.06 eV on average (2%), and by 0.13 at most. ", "doubts": ["Some of these results are doubtful; see the notes after them."], "adsorption_energy_eV": {"r²SCAN+rVV10": -1.63, "rev-vdW-DF2": -1.08, "vdW-DF2": null}, "why_null": {"vdW-DF2": "It didn't keep this form in that functional. It is split into Cl5W (bonded to the surface's Ir) and Cl (bonded to the surface's Ir). Within the adsorbate 1 W–Cl bond opened."}, "lower_product_from_another_start": {"about": "So in r²SCAN+rVV10 the whole adsorbate is at best metastable. The barrier to this wasn't calculated and may be high, and other products may lie lower.", "spin": "Unlike the main structure, this one was calculated without spin, and wasn't tested for a magnetic state.", "binding": "It is split into Cl5W (bonded to the surface's Ir and O) and Cl (bonded to the surface's Ir). Within the adsorbate 1 W–Cl bond opened. Within the slab 2 Ir–O bonds opened.", "energy_from_the_same_zero_eV": {"r²SCAN+rVV10": -3.83, "rev-vdW-DF2": -3.36, "vdW-DF2": -2.66}}, "in_r²SCAN+rVV10": {"geometry": {"about": "A bond here is a distance within 0.4 Å of the sum of two covalent radii, or 0.3 Å with H.", "binding": "2 of its Cl are each bonded to 1 Ir of the surface.", "bonds_to_the_surface": {"adsorbate Cl (which had bonds to 1 W) to surface Ir": {"ang": [2.4, 2.41], "bond_index_ICOBI": [0.38, 0.38]}}, "height_of_its_lowest_Cl_over_the_outermost_O_ang": 1.25, "its_most_changed_bonds_free_and_adsorbed_ang": {"W–Cl": [[2.291, 2.762], [2.291, 2.762], [2.291, 2.245], [2.291, 2.25]]}, "largest_move_in_the_slab_but_for_H_ang": {"O": 0.13}, "shortest_distance_to_its_periodic_images_ang": 6.17}, "parts_of_the_energy_eV": {"straining_the_slab": 0.21, "straining_the_adsorbate": 2.04, "between_its_periodic_images_without_the_slab": 0.01, "joining_the_two_in_those_shapes": -3.89}, "rVV10's_term_within_the_whole_eV": -0.84, "bader_charges_e": {"net_on_the_adsorbate's_atoms": -0.46, "at_its_closest_bonds_before_and_after": {"adsorbate Cl (which had bonds to 1 W)": [-0.42, -0.47], "surface Ir": [-0.06, 0.1]}}, "dipole_of_the_free_adsorbate_debye": 0.0, "work_function_clean_and_covered_eV": [5.76, 5.78], "d_band_centre_of_the_clean_site_from_the_fermi_level_eV": {"Ir": -2.27}, "moments_muB": {"free_adsorbate": 0.0, "clean_slab": 0.0, "slab_with_the_adsorbate": 1.13, "of_which_on_the_adsorbate_by_hirshfeld": 1.14}, "other_relaxed_structures": [{"binding": "2 of its Cl are each bonded to 1 Ir of the surface.", "closest_bonds": ["adsorbate Cl (which had bonds to 1 W) to surface Ir, 2.43 Å", "adsorbate Cl (which had bonds to 1 W) to surface Ir (which had 1 O among its neighbours), 2.81 Å"], "spin": "Unlike the main structure, this one was calculated without spin, and wasn't tested for a magnetic state."}], "structure": {"about": "In Å, from the slab's nearest atom, with z along the outward normal.", "cell_ang": [[10.844, 0.0, 0.0], [-5.422, 9.391, 0.0], [0.0, 0.0, 29.0]], "adsorbate": ["W 1.15 2.43 3.83", "Cl 1.68 3.98 5.38", "Cl 0.18 0.29 2.38", "Cl -0.66 3.47 2.97", "Cl 0.07 1.20 5.38", "Cl 2.52 4.33 2.38", "Cl 3.09 1.30 3.84"], "nearest_atoms_of_the_slab": ["Ir 0.00 0.00 0.00", "Ir 2.68 4.64 0.00", "O 2.69 1.54 1.03", "Ir -0.05 4.62 -0.05", "Ir -1.35 2.37 -0.05", "O -0.02 6.24 1.17", "O -2.74 1.54 1.17", "Ir 1.23 2.39 -0.08", "Ir 4.16 2.36 -0.05", "Ir 2.71 -0.14 -0.05", "O -0.02 -3.16 1.17", "Ir 1.40 -2.35 -0.03", "Ir 5.42 4.61 -0.03", "Ir -2.74 -0.09 -0.03", "Ir 1.39 7.06 -0.03"]}}, "as_the_other_functionals_relaxed_it": {"rev-vdW-DF2": {"lattice_longer_by_percent": 0.6, "bond_from_its_Cl_to_Ir_ang": 2.43}}, "orbital_levels_from_the_vacuum_eV": {"about": "An empty level within 1.2 eV of the vacuum is left out.", "r²SCAN+rVV10": {"free_adsorbate": {"highest_filled": -8.13, "lowest_empty": -5.73}}}, "notes_on_the_results": {"doubts": ["It counts as whole, but has 2 W–Cl bonds stretched by over 18%, and so has gone part of the way to a reaction."]}, "runs_below": "They are those on the slab with its adsorbate, and any that ran out of memory. The references' had like inputs, and are left out with their warnings. The first steps were stopped after six on purpose, which the DFT code can call a failure.", "run_times": ["relaxations with a learned potential, and not DFT (75 atoms): 24 s on one shared H100.", "search for poses with the learned potential PET-MAD-S 1.6.0 and D3 (75 atoms): 751 s on 16 vCPUs (AMD EPYC).", "r²SCAN+rVV10 first steps from several poses in the DFT code, 4 runs (75 atoms): 369 to 1,905 s each on 8 vCPUs (AMD EPYC, Intel Xeon).", "r²SCAN+rVV10 relaxation, 4 runs (75 atoms): 124 to 507 s each on 8 vCPUs (AMD EPYC, Intel Xeon).", "r²SCAN+rVV10 single point (75 atoms): 1,261 s on 16 vCPUs (Intel Xeon).", "run in the DFT code that needed more memory: 1,517 s on 16 vCPUs (Intel Xeon).", "r²SCAN+rVV10 single point (75 atoms): 413 s on 32 vCPUs (AMD EPYC).", "r²SCAN+rVV10 single point, 2 runs (75 atoms): 577 to 898 s each on 8 vCPUs (Intel Xeon).", "rev-vdW-DF2 relaxation, 2 runs (75 atoms): 376 to 771 s each on 8 vCPUs (Intel Xeon).", "rev-vdW-DF2 single point (75 atoms): 314 s on 16 vCPUs (AMD EPYC).", "run in the DFT code that needed more memory: 222 s on 8 vCPUs (Intel Xeon).", "vdW-DF2 relaxation (75 atoms): 1,088 s on 16 vCPUs (AMD EPYC).", "vdW-DF2 single point, 2 runs (75 atoms): 91 to 296 s each on 16 vCPUs (AMD EPYC).", "rev-vdW-DF2 single point (75 atoms): 132 s on 8 vCPUs (Intel Xeon).", "vdW-DF2 relaxation (75 atoms): 812 s on 8 vCPUs (Intel Xeon)."]}